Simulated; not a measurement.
{"reaction": "[Ga(H₂O)₆]³⁺ + C₃H₃N₂⁻ ⇌ [Ga(C₃H₄N₂)(OH)(H₂O)₄]²⁺ + H₂O", "what": "Binding of C₃H₃N₂⁻, to give Ga(III) with 1 × pyrazole, at a net charge of +2", "ligand": {"name": "pyrazole", "as_a_neutral_molecule": "C₃H₄N₂", "SMILES_without_its_movable_protons,_and_with_its_donors_numbered": "c1cc[n-:1][n:2]1"}, "about": "An equilibrium in water at 25 °C and infinite dilution, of the sort that decides what wet etches, cleans and polishes dissolve and keep in solution. A complex here has one central atom, and is given in its lowest form found, with whatever number of bound waters that has. Ions and ligands are crossed to fill series, so many of these species would really precipitate, polymerise or react further, or form too slowly to be seen, and none of that is considered.", "series": ["Binding of C₃H₃N₂⁻, to give M(III) with 1 × pyrazole, at a net charge of +2", "Binding of L, with a charge of −1, to give Ga(III) with 1 × L, at a net charge of +2", "Binding of C₃H₃N₂⁻, to give Ga(III) with n × pyrazole, at a net charge of +3 − n"], "method": {"solvent": "There are two models of the water, both inside a continuum. The fuller one gives each solute 12 explicit outer waters, beyond any that are bound to its centre. The other has no outer waters. The continuum has no hydrogen bonds, and hydrates small or highly charged ions too weakly, so without outer waters a reaction that neutralises charge is often too favourable by many powers of ten.", "structures": "The learned potential OrbMol-v2, with a cheap continuum and corrections from DFT, searched the number of bound waters, the donors, the protons' places, the shape and the conformation. The lowest forms were then relaxed in B3LYP-D4 by PySCF, in C-PCM water with SMD's radii, with def2-SVP on H to F, def2-TZVP on heavier atoms (less the main groups' f functions), and diffuse functions on N, chalcogens and halogens. They were ranked by their free energy in ωB97M-V, the main method, less 8 kJ/mol for each bound water, which is our estimate of its gain from outer waters. The lowest was given outer waters, as were any close second and any likely form with one or two more bound waters, which may last only among outer ones. The lowest of those was then taken, by that method and the potential's vibrations, or by DFT's own where those were in doubt. It's used in every method. The model with no outer waters uses the form from which that cluster was begun, which needn't be its own lowest. Except under its clusters, a species is described below as it is with no outer waters.", "outer_waters": "The learned potential searched about 250 arrangements of the outer waters on that form, and B3LYP-D4 relaxed the whole of the likeliest cluster in which the solute keeps its protons and ligands. Its vibrations are from one-sided differences of DFT's forces, less the potential's estimate of their anharmonic error. A solute X has the chemical potential of X(H₂O)₁₂, less that of (H₂O)₁₂ at a twelfth of the liquid's concentration. One minimum so stands for the liquid's many arrangements. Bound waters may come off as it relaxes, which leaves more than 12 outer ones, and those further ones are subtracted at water's own chemical potential. The solute's conformation isn't searched again among the waters, so it may keep an inner hydrogen bond that they would really open. A free ligand, or an ion with only water's ligands, usually has the mean of two or three independent searches. Any CCSD(T) value with outer waters is ωB97M-V's, plus what CCSD(T) changes in the reaction without them, in which each proton is for this counted as H₃O⁺ less H₂O. There is none if a species has another form among the waters.", "free_energies": "All methods share the terms for nuclear motion: a rigid rotor with B3LYP-D4's unscaled harmonic vibrations, from differences of its forces, with Grimme's free-rotor entropy for modes under about 100 cm⁻¹. Small imaginary wavenumbers, which waters' nearly free turns often give, count as real. The terms include the spin's multiplicity and the symmetry number, which for a complex and its clusters is that of its donors on the nearest ideal polyhedron, halved if it's chiral and its ligand isn't. A linear complex has the whole molecule's, if that is larger. Other forms, conformers and orbital degeneracy aren't counted. Solutes are at 1 mol/L, and water is the pure liquid.", "energies": "Final energies are single points by PySCF, in the def2-TZVPD basis with density fitting, in SMD's continuum of water at 25 °C, with SMD18's radii for Br and I and at least 2 Å for each metal. Elements past Kr have def2's scalar-relativistic core potentials, and there is no other relativity, no spin–orbit coupling and no counterpoise correction. The second continuum is C-PCM, with 1.2 times the van der Waals radii (1.32 Å for H, and at least 2.4 Å for metals) and no surface tensions. The values in a vacuum are on the same structures. There most ions with two or more negative charges don't bind their last electrons, which only the basis holds in. CCSD(T) is a composite estimate of its basis limit in a vacuum, with ωB97M-V's solvation energy added: Hartree–Fock in quadruple zeta, MP2's correlation extrapolated from triple and quadruple zeta (both by PySCF), and Psi4's DLPNO-CCSD(T) less its local MP2 in triple zeta, with its normal cut-offs, but for a tight one on pairs and looser ones on triples. The bases are jun-cc-pV(n+d)Z for H, B to F and Al to Cl, cc-pwCVnZ for the d block, and aug-cc-pwCVnZ less its highest diffuse shell for the heavier p block, with core potentials from Cu on. The d block's outer cores and the heavier p block's d shells are correlated, and other cores are frozen. On 14 small reactions of ours, the local approximation was 0.014 eV (0.6% of their mean size) from canonical CCSD(T) on average, and at most 0.04 eV (3%), and bound every complex a little too weakly.", "water": "With outer waters, a water molecule's chemical potential is the step from (H₂O)₁₂ to (H₂O)₁₃, by the means of about 16 searches of each. Without them, it's that of one molecule in the continuum, at 55.34 mol/L.", "properties": "Charges, spins and Wiberg's bond orders are of ωB97M-V's orbitals in SMD, in intrinsic atomic orbitals that are built on the free atoms' Hartree–Fock orbitals. The frontier levels are that calculation's too, where the lowest empty one is often a diffuse state, and the dipole is about the centre of mass.", "tests": "Of 464 species that were searched again with twice the starts, 13 came out over 14 kJ/mol lower with outer waters, which is 2.5 powers of ten in a constant, and 13 as much higher. The largest fall was 25 kJ/mol. Of 925 searches of outer waters on ions that had several, 1 ended over 25 kJ/mol above their middle one, or the lower of two. Such a stray is left out, but wouldn't be noticed in a complex with a ligand, which nearly always has only one. In 189 reactions with no outer waters, ωB97M-V/def2-QZVPPD was 2.9 kJ/mol from the main method on average (4.2% of their free energies' mean size). In 189 reactions with no outer waters, ωB97M-V by Psi4 was 0.9 kJ/mol from the main method on average (1.3% of their free energies' mean size).", "runs": "The runs below include those on rival forms, whose warnings needn't apply to the forms that are used."}, "results": [{"model": "with 12 outer waters", "equation": "[Ga(H₂O)₆]³⁺ + C₃H₃N₂⁻ ⇌ [Ga(C₃H₄N₂)(OH)(H₂O)₄]²⁺ + H₂O", "known_error": "Against 553 binding constants that were measured, or follow from measured constants, ωB97M-V's values with 12 outer waters were 2.5 powers of ten off on average (50% of their mean size), with a mean error of +1.8. The other methods' average misses were: PBE0-D3(BJ) 3.3, r²SCAN-D4 2.9, CCSD(T) 2.5 (on 131). Between like-charged cases that differ only in the ion or the ligand, the 2741 changes were off by 67% of their measured mean size, and 92% of the 1754 of a power of ten or more had the right sign. Within one oxidation state, the 2708 changes were off by 67% of their measured mean size, and 92% of the 1736 of a power of ten or more had the right sign. The check of ωB97M-V, whose marks were 2 powers of ten, 50% and 85%, was missed. For the 270 with a ligand that we class, like this one, as binding by one donor, the mean error was +0.3, with a standard deviation of 1.9. For the 51 with this case's charges, the mean error was +0.3, with a standard deviation of 2.1. For the 7 with this ion, the mean error was +3.3, with a standard deviation of 3.2. Too few have this ligand to give an error for those.", "scatter": "Independent searches of one solute's outer waters scatter by about 6 kJ/mol, which here is a standard deviation of about 1.3 in the value.", "log₁₀ K of binding": {"ωB97M-V": 13.7, "PBE0-D3(BJ)": 13.4, "r²SCAN-D4": 12.7, "CCSD(T)": 14.1}, "agreement": "The 4 methods agree in sign, and span 1.4, or 10% of ωB97M-V's value. They share the structures and the model of the water, whose errors aren't in that spread."}, {"model": "with no outer waters", "equation": "[Ga(H₂O)₆]³⁺ + C₃H₃N₂⁻ ⇌ [Ga(C₃H₄N₂)(OH)(H₂O)₄]²⁺ + H₂O", "known_error": "Against 553 binding constants that were measured, or follow from measured constants, ωB97M-V's values with no outer waters were 9.3 powers of ten off on average (185% of their mean size), with a mean error of +9.3. The other methods' average misses were: PBE0-D3(BJ) 10.0, r²SCAN-D4 10.1, LC-ωPBE-D3(BJ) 10.4, CCSD(T) 9.1 (on 188). Between like-charged cases that differ only in the ion or the ligand, the 2741 changes were off by 121% of their measured mean size, and 93% of the 1754 of a power of ten or more had the right sign. Within one oxidation state, the 2708 changes were off by 120% of their measured mean size, and 93% of the 1736 of a power of ten or more had the right sign. The check of ωB97M-V, whose marks were 2 powers of ten, 50% and 85%, was missed. For the 270 with a ligand that we class, like this one, as binding by one donor, the mean error was +6.9, with a standard deviation of 5.1. For the 51 with this case's charges, the mean error was +10.5, with a standard deviation of 5.4. For the 7 with this ion, the mean error was +16.2, with a standard deviation of 8.6. Too few have this ligand to give an error for those.", "log₁₀ K of binding": {"ωB97M-V": 26.3, "PBE0-D3(BJ)": 27.2, "r²SCAN-D4": 26.5, "LC-ωPBE-D3(BJ)": 28.3, "CCSD(T)": 26.7}, "agreement": "The 5 methods agree in sign, and span 2.0, or 8% of ωB97M-V's value. They share the structures and the model of the water, whose errors aren't in that spread.", "in_another_continuum": {"ωB97M-V in C-PCM": 35.4}}], "free_energy's_parts_kJ_per_mol": {"ωB97M-V energy in a vacuum": -1504.8, "ωB97M-V SMD solvation": 1344.3, "B3LYP-D4 nuclear motion, with spin and symmetry": 10.6, "total with no outer waters": -149.9, "ωB97M-V change to the model with outer waters": 71.7, "total with 12 outer waters": -78.2}, "species": [{"species": "[Ga(H₂O)₆]³⁺", "spin": "singlet", "coordination_number": 6, "shape": "octahedral", "bonds_to_the_centre": [{"donor": "H₂O", "B3LYP-D4_lengths_Å": [1.991, 1.992, 1.993, 1.997, 1.997, 1.997], "ωB97M-V_bond_orders": [0.4, 0.4, 0.4, 0.41, 0.41, 0.41]}], "ωB97M-V_charges_e": {"Ga": 1.45, "H₂O, on average": 0.26}, "most_positive_proton": {"on": "O", "ωB97M-V_charge_e": 0.459, "B3LYP-D4_bond_length_Å": 0.974}, "ωB97M-V_levels_eV": {"highest filled": -13.334, "lowest empty": 0.024}, "ωB97M-V_dipole_D": 5.44, "ωB97M-V_SMD_solvation_energy_kJ_per_mol": -2002.0, "CCSD_T1_diagnostic": 0.0099, "B3LYP-D4_zero_point_energy_kJ_per_mol": 399.4, "symmetry_number": 24, "searched": {"relaxations by the learned potential": 264, "constitutions ranked by DFT": 7, "forms that DFT began to relax": 4}, "its_clusters_with_outer_waters": [{"hydrogen_bonds_given_to_the_outer_waters": 12, "hydrogen_bonds_taken_from_them": 1, "ωB97M-V_charge_on_them_e": 1.03, "B3LYP-D4_bonds_to_the_centre_Å": {"H₂O": [1.981, 1.985, 1.989, 1.994, 2.031, 2.034]}, "ωB97M-V_chemical_potential_less_that_with_no_outer_waters_kJ_per_mol": -91.6}, {"hydrogen_bonds_given_to_the_outer_waters": 12, "hydrogen_bonds_taken_from_them": 2, "ωB97M-V_charge_on_them_e": 1.04, "B3LYP-D4_bonds_to_the_centre_Å": {"H₂O": [1.981, 1.982, 1.991, 1.997, 2.013, 2.026]}, "ωB97M-V_chemical_potential_less_that_with_no_outer_waters_kJ_per_mol": -92.7}, {"hydrogen_bonds_given_to_the_outer_waters": 12, "hydrogen_bonds_taken_from_them": 1, "ωB97M-V_charge_on_them_e": 1.04, "B3LYP-D4_bonds_to_the_centre_Å": {"H₂O": [1.988, 1.988, 1.991, 1.993, 2.008, 2.031]}, "ωB97M-V_chemical_potential_less_that_with_no_outer_waters_kJ_per_mol": -103.5}]}, {"species": "C₃H₃N₂⁻", "spin": "singlet", "ωB97M-V_most_negative_donor's_charge_e": -0.42, "ωB97M-V_levels_eV": {"highest filled": -8.296, "lowest empty": 1.529}, "ωB97M-V_dipole_D": 5.04, "ωB97M-V_SMD_solvation_energy_kJ_per_mol": -266.8, "CCSD_T1_diagnostic": 0.0121, "B3LYP-D4_zero_point_energy_kJ_per_mol": 150.2, "symmetry_number": 2, "searched": {"relaxations by the learned potential": 132, "constitutions ranked by DFT": 1, "forms that DFT began to relax": 1}, "its_clusters_with_outer_waters": [{"hydrogen_bonds_given_to_the_outer_waters": 0, "hydrogen_bonds_taken_from_them": 4, "ωB97M-V_charge_on_them_e": -0.35, "ωB97M-V_chemical_potential_less_that_with_no_outer_waters_kJ_per_mol": -16.6}, {"hydrogen_bonds_given_to_the_outer_waters": 0, "hydrogen_bonds_taken_from_them": 4, "ωB97M-V_charge_on_them_e": -0.35, "ωB97M-V_chemical_potential_less_that_with_no_outer_waters_kJ_per_mol": -19.3}, {"hydrogen_bonds_given_to_the_outer_waters": 0, "hydrogen_bonds_taken_from_them": 4, "ωB97M-V_charge_on_them_e": -0.35, "ωB97M-V_chemical_potential_less_that_with_no_outer_waters_kJ_per_mol": -20.1}]}, {"species": "[Ga(C₃H₄N₂)(OH)(H₂O)₄]²⁺", "spin": "singlet", "coordination_number": 6, "shape": "octahedral", "opposite_each_other": ["H₂O and H₂O", "H₂O and OH", "H₂O and ring N of C₃H₄N₂"], "bonds_to_the_centre": [{"donor": "ring N of C₃H₄N₂", "B3LYP-D4_lengths_Å": [2.018], "ωB97M-V_bond_orders": [0.46]}, {"donor": "OH", "B3LYP-D4_lengths_Å": [1.863], "ωB97M-V_bond_orders": [0.65]}, {"donor": "H₂O", "B3LYP-D4_lengths_Å": [2.057, 2.063, 2.064, 2.066], "ωB97M-V_bond_orders": [0.36, 0.36, 0.35, 0.35]}], "ωB97M-V_charges_e": {"Ga": 1.33, "C₃H₄N₂": 0.31, "OH": -0.55, "H₂O, on average": 0.23}, "the_ligands'_movable_protons_are_on": {"ring N": 1}, "most_positive_proton": {"on": "O", "ωB97M-V_charge_e": 0.449, "B3LYP-D4_bond_length_Å": 0.973}, "ωB97M-V_levels_eV": {"highest filled": -10.127, "lowest empty": 0.28}, "ωB97M-V_dipole_D": 10.64, "ωB97M-V_SMD_solvation_energy_kJ_per_mol": -893.7, "CCSD_T1_diagnostic": 0.0125, "B3LYP-D4_zero_point_energy_kJ_per_mol": 491.0, "symmetry_number": 1, "searched": {"relaxations by the learned potential": 528, "constitutions ranked by DFT": 28, "forms that DFT began to relax": 12}, "other_forms": [{"form": "[Ga(C₃H₄N₂)(OH)(H₂O)₃]²⁺", "spin": "singlet", "shape": "trigonal bipyramidal", "donors": {"ring N of C₃H₄N₂": 1, "H₂O": 3, "OH": 1}, "the_ligands'_movable_protons_are_on": {"ring N": 1}, "free_energy_above_it_with_no_outer_waters_kJ_per_mol": {"ωB97M-V": 20.4, "PBE0-D3(BJ)": 16.5, "r²SCAN-D4": 24.1, "LC-ωPBE-D3(BJ)": 15.2}}], "B3LYP-D4_harmonic_wavenumbers_cm⁻¹": "41 51 86 87 113 117 137 148 152 171 180 192 200 206 213 228 241 266 302 330 363 393 462 474 483 494 579 612 650 686 696 701 704 716 787 818 906 923 944 962 1052 1069 1129 1210 1280 1401 1444 1528 1559 1579 1582 1590 1597 3268 3278 3286 3518 3720 3722 3723 3728 3793 3796 3798 3800 3815", "B3LYP-D4_atoms_Å": "Ga 0.000 0.000 0.000; C -1.843 -1.618 -3.299; C -1.478 -2.857 -2.776; C -0.799 -2.565 -1.584; N -0.760 -1.237 -1.401; N -1.395 -0.681 -2.448; H -2.382 -1.343 -4.203; H -1.676 -3.837 -3.202; H -0.343 -3.232 -0.856; O -0.621 1.551 -0.824; O -1.688 -0.234 1.165; O 0.886 1.056 1.539; O 1.856 -0.002 -0.899; O 0.670 -1.659 1.015; H 0.150 -1.920 1.795; H 0.098 2.039 -1.250; H 0.923 0.639 2.417; H -1.766 0.396 1.902; H 2.592 0.320 -0.350; H -1.471 0.339 -2.483; H 1.603 -1.654 1.291; H 2.156 -0.842 -1.290; H 0.519 1.948 1.668; H -2.530 -0.183 0.678", "its_clusters_with_outer_waters": [{"hydrogen_bonds_given_to_the_outer_waters": 10, "hydrogen_bonds_taken_from_them": 4, "ωB97M-V_charge_on_them_e": 0.51, "B3LYP-D4_bonds_to_the_centre_Å": {"ring N of C₃H₄N₂": [2.05], "OH": [1.906], "H₂O": [2.003, 2.012, 2.057, 2.107]}, "ωB97M-V_chemical_potential_less_that_with_no_outer_waters_kJ_per_mol": -51.9}], "the_first_cluster's_B3LYP-D4_atoms_Å": "Ga 0.000 0.000 0.000; C -2.361 -1.557 -3.104; C -2.303 -2.714 -2.332; C -1.518 -2.365 -1.226; N -1.129 -1.084 -1.324; N -1.650 -0.610 -2.469; H -2.852 -1.340 -4.051; H -2.765 -3.675 -2.543; H -1.211 -2.963 -0.372; O -0.581 1.732 -0.544; O -1.461 -0.171 1.374; O 1.241 0.890 1.452; O 1.551 0.033 -1.351; O 0.721 -1.732 0.699; H 0.524 -1.996 1.646; H -0.080 2.057 -1.312; H 1.135 0.514 2.366; H -1.404 0.488 2.121; H 2.422 0.210 -0.908; H -1.525 0.369 -2.790; H 1.665 -1.976 0.507; H 1.667 -0.847 -1.823; H 0.988 1.841 1.553; H -2.376 -0.049 0.993; O -0.089 3.270 1.538; H 0.184 4.181 1.357; H -0.353 2.859 0.664; O -1.698 1.945 -3.673; H -2.235 2.297 -2.934; H -0.779 2.228 -3.484; O -1.482 1.694 3.320; H -1.099 2.430 2.791; H -2.465 1.789 3.277; O 3.694 0.361 0.249; H 3.045 0.701 0.901; H 4.400 1.022 0.180; O -3.906 0.391 0.478; H -4.493 -0.264 0.070; H -3.732 1.088 -0.209; O 0.653 0.136 3.988; H -0.156 0.698 3.989; H 1.197 0.430 4.734; O -3.048 2.327 -1.196; H -2.108 2.133 -0.889; H -3.259 3.210 -0.858; O 1.000 2.242 -3.005; H 1.664 2.939 -2.898; H 1.368 1.448 -2.564; O 3.270 -2.352 0.081; H 3.768 -2.955 0.653; H 3.671 -1.461 0.193; O 0.299 -2.442 3.206; H -0.607 -2.743 3.374; H 0.366 -1.556 3.636; O -4.194 1.640 2.956; H -4.211 1.212 2.070; H -4.664 2.480 2.841; O 2.010 -2.350 -2.403; H 2.516 -2.608 -1.603; H 1.206 -2.893 -2.381"}], "run_times": ["a search by a learned potential (OrbMol-v2, with a cheap continuum), with single points by B3LYP-D4 in C-PCM water in PySCF, 4 runs (3 to 24 atoms): 18 to 689 s each on 8 vCPUs (AMD EPYC).", "relaxation of the likeliest forms by B3LYP-D4 in C-PCM water, in PySCF, 3 runs (19 to 24 atoms): 287 to 786 s each on 8 vCPUs (AMD EPYC, Intel Xeon).", "a search by a learned potential (OrbMol-v2, with a cheap continuum), with single points and forces by B3LYP-D4 in C-PCM water in PySCF, 3 runs (22 to 24 atoms): 124 to 730 s each on 8 vCPUs (AMD EPYC, Intel Xeon).", "relaxation of the likeliest forms by B3LYP-D4 in C-PCM water, in PySCF, 2 runs (3 to 8 atoms): 17 to 24 s each on 4 vCPUs (AMD EPYC).", "vibrations by B3LYP-D4 in C-PCM water, in PySCF, 2 runs (3 to 8 atoms): 5 to 60 s each on 4 vCPUs (AMD EPYC).", "def2-TZVPD single points in PySCF, in four functionals in SMD water, and in ωB97M-V also in C-PCM and a vacuum, 9 runs (3 to 24 atoms): 11 to 1,050 s each on 4 vCPUs (AMD EPYC, Intel Xeon).", "vibrations by B3LYP-D4 in C-PCM water, in PySCF, 3 runs (19 to 24 atoms): 291 to 601 s each on 16 vCPUs (AMD EPYC, Intel Xeon).", "a search of outer waters by a learned potential (OrbMol-v2, with a cheap continuum), 7 runs (44 to 60 atoms): 581 to 1,395 s each on 32 vCPUs (AMD EPYC, Intel Xeon).", "relaxation with outer waters by B3LYP-D4 in C-PCM water, in PySCF, 7 runs (44 to 60 atoms): 412 to 1,029 s each on 16 vCPUs (AMD EPYC, Intel Xeon).", "vibrations with outer waters by B3LYP-D4 in C-PCM water, in PySCF, 12 runs (44 to 60 atoms): 1,230 to 2,632 s each on 32 vCPUs (AMD EPYC, Intel Xeon).", "def2-TZVPD single points in PySCF, in three functionals in SMD water, 6 runs (44 to 55 atoms): 518 to 1,044 s each on 16 vCPUs (AMD EPYC).", "def2-TZVPD single points in PySCF, in three functionals in SMD water (60 atoms): 888 s on 32 vCPUs (AMD EPYC)."]}